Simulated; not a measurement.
{"formula": "Cs2O2", "space_group": "Immm", "property": "large polarons", "method": {"name": "r²SCAN+rVV10, by Fröhlich's model and Feynman's solution of it, from the band masses, the Born charges and the vibrations at Γ, with the response to a field in r²SCAN", "program": "dft", "known_error": "In our tests on six simple semiconductors and halides, the electrons' coupling lay within 20% of the value that follows from measurements in five (listed by Devreese, arXiv:cond-mat/0004497) and was half of it in CuCl (whose measured phonon we took from memory), and holes, edges of d or f bands and compounds of Pb, Bi or Po weren't tested."}, "notes": ["Masses are in electron masses, at the polar phonons' energy from each band edge, and α is the Fröhlich coupling. The model leaves out short-range forces, which can trap a carrier whatever its α.", "Here k is in the reciprocal vectors of the cell that is given.", "The remaining notes are on the crystal's structure and ground state.", "The gap in r²SCAN+rVV10 is typically 20 to 30% too narrow, by our tests."], "structure": {"cell": {"a": 4.258, "b": 6.384, "c": 7.483}, "sites": [["Cs", "4i", 0, 0, 0.2517], ["O", "4g", 0, 0.383, 0]], "relaxed_in": "r²SCAN+rVV10", "starting_structure": "a measured one from the Crystallography Open Database"}, "values": {"electron_frohlich_coupling": 2.86, "electron_polaron_binding_meV": 99, "electron_polaron_mass_m_e": 1.0, "hole_frohlich_coupling": 4.85, "hole_polaron_binding_meV": 173, "hole_polaron_mass_m_e": 6.4, "mean_longitudinal_polar_phonon_meV": 33}, "ground_state": {"method": "r²SCAN+rVV10", "program": "dft", "energy_above_hull_meV_per_atom": 0, "magnetic_order": "none"}, "notes_on_the_results": {"notes": ["ε∞ is 3.02 and ε₀ is 6.93, and 1/ε∞ − 1/ε₀, as a mean over directions, is 0.186. The longitudinal polar modes that screen most lie at about 33 meV.", "Electrons, at a point near k = (0, 0.2, 0): the conductivity mass is 0.57, and α uses ⟨√m⟩² = 0.57. Summed over the polar modes, α is 2.86, and with a mean phonon of 33 meV the length √(ħ/2mω) is 14.2 Å. The polaron is bound by 98.7 meV, and its mass is 1.0.", "Holes, at Γ: the conductivity mass is 1.6, and α uses ⟨√m⟩² = 1.7. Summed over the polar modes, α is 4.85, and with a mean phonon of 33 meV the length √(ħ/2mω) is 8.3 Å. The polaron is bound by 173 meV, and its mass is 6.4."]}, "run_times": {"this_property": ["r²SCAN+rVV10 finite-difference Γ-point phonons with their ground state (4 atoms, 160 k-points): 12 s on 16 vCPUs (AMD EPYC).", "r²SCAN DFPT permittivity and Born charges with their ground state (4 atoms, 160 k-points, further k-points of its own for the field's response): 12 s on 4 vCPUs (AMD EPYC).", "r²SCAN+rVV10 single point with band energies, 3 runs (4 atoms, 96 k-points): from 6 s (bands at 56 k-points) to 7 s (bands at 98 k-points) on 4 vCPUs (AMD EPYC), summing to 19 s.", "Together these used 5.3 vCPU-minutes."]}}